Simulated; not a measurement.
{"formula": "LaZrF7", "space_group": "P2_1", "property": "second-order optical susceptibility", "method": {"name": "r²SCAN perturbation theory to third order, for the electrons at low frequency with the ions held", "program": "The DFT code, with our own scripts for the figures over directions", "known_error": "In our tests on 17 crystals with gaps over 1.5 eV in r²SCAN, a main entry was typically 15% from the one measured with infrared light and at worst 3 times it, in NaNO₂, and small entries were far rougher."}, "notes": ["The response has local fields but no excitons, and keeps r²SCAN's own gap, which is about 7.0 eV on its k-mesh, though a mesh can miss the band edges.", "d is half of χ⁽²⁾, in Voigt's notation with x along a, y along b and z normal to both. Symmetry, and Kleinman's at low frequency, gives the entries that aren't listed, and all change sign in the inverted crystal.", "A powder's d is Kurtz and Perry's root mean square over orientations, which ignores phase matching. The largest d is a size, without its sign.", "Miller's ratio is the powder's d over the cube of the mean linear susceptibility.", "The remaining notes are on the crystal's structure and ground state.", "The gap of a halide in r²SCAN is typically 25 to 35% too narrow, by our tests."], "values": {"powder_d_pm_per_V": 0.07, "largest_d_with_pump_and_harmonic_polarised_alike_pm_per_V": 0.12, "light_polarised_for_that_d": "along b", "d_pm_per_V": {"d22": -0.12, "d14": 0.05, "d16": 0.05, "d23": 0.02}, "refractive_indices_for_light_polarised": {"at θ = 78° from z and φ = 0° from x": 1.485, "along b": 1.486, "along c": 1.494}, "miller_ratio_pm_per_V": 0.038}, "structure": {"cell": {"a": 6.36, "b": 5.91, "c": 8.548, "beta": 102.51}, "sites": [["La", "2a", 0.1581, 0, 0.1877], ["Zr", "2a", 0.3103, 0.0101, 0.7234], ["F", "2a", 0.0711, 0.7832, 0.7127], ["F", "2a", 0.0617, 0.6778, 0.0288], ["F", "2a", 0.1028, 0.2722, 0.7074], ["F", "2a", 0.2636, 1.0009, 0.4834], ["F", "2a", 0.3536, 0.019, 0.9637], ["F", "2a", 0.4579, 0.7449, 0.2696], ["F", "2a", 0.4552, 0.2734, 0.2564]], "relaxed_in": "r²SCAN", "starting_structure": "a calculated one from the Materials Project"}, "ground_state": {"method": "r²SCAN", "program": "dft", "energy_above_hull_meV_per_atom": 33, "magnetic_order": "none"}, "run_times": {"this_property": ["r²SCAN DFPT Raman tensors and χ⁽²⁾ with their ground state (18 atoms, 18 k-points, further k-points of its own for the field's response): 34 s on 16 vCPUs (AMD EPYC)."]}}